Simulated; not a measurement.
{"formula": "C15H11ClN2O3", "space_group": "P-1", "property": "refractive index and optical absorption", "method": {"name": "r²SCAN+rVV10 by independent particles, moved to HSE06's gap, without excitons, local fields, phonons or spin–orbit coupling", "program": "dft", "known_error": "In our tests on three crystals of molecules or rare-gas atoms the refractive index was 6 to 9% too high, partly because their relaxed cells are denser than the measured ones."}, "notes": ["Local fields, which are strong in a molecule or a molecular ion, would lower the index most along its bonds, and can halve the birefringence, though they hardly changed a carbonate's.", "The onsets rest on HSE06's gap, which is too narrow in such crystals, and leave out excitons, which lower a real edge and so take back much of that error, or reverse it. In our two tests, that gap lay 0.3 and 0.4 eV above the measured edge of absorption.", "Coordinates of k are in the reciprocal axes of the conventional cell.", "The remaining notes are on the crystal's structure and ground state.", "In a crystal of molecules, the gap in r²SCAN+rVV10 was typically 35 to 45% narrower than by G₀W₀ in our tests."], "structure": {"cell": {"a": 6.479, "b": 9.936, "c": 11.227, "alpha": 108.34, "beta": 100.65, "gamma": 93.14}, "sites": [["C", "2i", -0.0062, 0.0251, 0.2565], ["C", "2i", 0.0375, 0.1049, 0.1805], ["C", "2i", 0.0556, 0.692, 0.3017], ["C", "2i", 0.0798, 0.8499, 0.3705], ["C", "2i", 0.1221, 0.3747, 0.8089], ["C", "2i", 0.1365, 0.9376, 0.2912], ["C", "2i", 0.196, 0.6267, 0.3595], ["C", "2i", 0.2283, 0.0973, 0.1411], ["C", "2i", 0.2401, 0.4771, 0.3311], ["C", "2i", 0.2635, 0.5802, 0.986], ["C", "2i", 0.2836, 0.7026, 0.5948], ["C", "2i", 0.3273, 0.9308, 0.25], ["C", "2i", 0.3209, 0.741, 0.4822], ["C", "2i", 0.3747, 1.0113, 0.1753], ["C", "2i", 0.4497, 0.2549, 0.5147], ["H", "2i", 0.0747, 0.8277, 0.847], ["H", "2i", 0.0628, 0.1178, 0.595], ["H", "2i", 0.1533, 0.9693, 0.7103], ["H", "2i", 0.1289, 0.4071, 0.2472], ["H", "2i", 0.2101, 0.6818, 0.032], ["H", "2i", 0.2305, 0.4413, 0.4127], ["H", "2i", 0.3012, 0.5228, 0.0538], ["H", "2i", 0.4003, 0.5966, 0.9468], ["H", "2i", 0.4005, 0.4677, 0.3138], ["H", "2i", 0.4409, 0.8626, 0.2754], ["H", "2i", 0.5213, 1.0057, 0.1418], ["O", "2i", 0.0884, 0.5017, 0.8834], ["O", "2i", 0.2503, 0.8721, 0.4823], ["O", "2i", 0.2817, 0.3187, 0.8268], ["N", "2i", 0.2545, 0.6639, 0.6776], ["N", "2i", 0.2734, 0.2605, 0.5175], ["Cl", "2i", 0.284, 0.1959, 0.0454]], "relaxed_in": "r²SCAN+rVV10", "starting_structure": "a measured one from the Crystallography Open Database"}, "values": {"refractive_index_at_long_wavelengths": 1.73, "electronic_permittivity": 2.99, "refractive_index_at_589_nm": 1.77, "refractive_index_at_589_nm_by_polarisation": {"at 53° from b": 1.58, "at 26° from a": 1.79, "at 39° from b": 1.91}, "birefringence_at_long_wavelengths": 0.286, "birefringence_at_589_nm": 0.325, "abbe_number": 26, "onset_of_direct_absorption_at_1_per_μm_eV": 4.3, "onset_above_band_gap_eV": 0.01, "onset_of_direct_absorption_at_10_per_μm_eV": 4.37, "direct_absorption_at_589_nm_per_μm": 0, "efficiency_of_an_ideal_solar_cell_0.5_μm_thick_by_direct_absorption_percent": 0.0}, "ground_state": {"method": "r²SCAN+rVV10", "program": "dft", "energy_above_hull_meV_per_atom": 369, "magnetic_order": "none"}, "notes_on_the_results": {"notes": ["Every transition is moved up by 0.85 eV, which makes the least direct gap 4.30 eV, as in HSE06. That is also its band gap, to within 0.02 eV.", "The transition across r²SCAN+rVV10's least direct gap, at the zone-boundary point k = (0.5, 0, −0.5), is forbidden or nearly so: its Kane energy 2|p|²/m is under 0.01 eV. The first transition at that point whose mean Kane energy is 1 eV or more lies 0.90 eV higher. But absorption is strong just above that gap, so the transition across the least direct gap doesn't describe the edge.", "Some polarisation reaches 1 per μm at 4.30 eV, and at 5.31 eV all of them do, a spread of 1.00 eV. The first polarisation lies at 35° from b and the last at 38° from b, 73° apart. In between, the strongest absorption falls back to 1.7 per μm, at 5.15 eV.", "Up to 11 eV, the mean ε₂, smoothed by 0.1 eV, has peaks of 0.66 at 4.4 eV, 3.9 at 5.4 eV, 3.7 at 6.1 eV and 2.2 at 8.3 eV.", "The remaining notes are on the crystal's structure and ground state.", "Its volume ends 6% smaller than in the measured structure from which it began. The calculation leaves out thermal and zero-point expansion."]}, "run_times": {"this_property": ["HSE06 single point with band energies (64 atoms, 12 k-points, bands at 6 k-points): 27 s on 32 vCPUs (AMD EPYC).", "r²SCAN+rVV10 single point with independent-particle optics (64 atoms, 36 k-points, 18-point k-mesh for the optics, 265 bands, k·p interpolation between the k-points): 36 s on 16 vCPUs (AMD EPYC).", "r²SCAN+rVV10 single point with independent-particle optics (64 atoms, 36 k-points, 1 k-point for the optics, 91 empty bands): 33 s on 16 vCPUs (AMD EPYC).", "Together these used 33 vCPU-minutes."]}}